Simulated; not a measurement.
{"formula": "Ba2Ag2Ga3", "space_group": "C2/m", "property": "plasma frequency and Fermi velocity", "method": {"name": "r²SCAN", "program": "The DFT code and BoltzTraP2 26.3.1", "known_error": "In our tests on 28 metals, its plasma frequencies missed the measured ones by 13% in the median and were mostly too high, most of all in the magnets Fe and FeSn, at 1.7 and 2.6 times the measured."}, "notes": ["BoltzTraP2 interpolated the bands from 6697 irreducible k-points. The sums over the Fermi surface are at 300 K, without spin–orbit coupling. The plasma frequency is Drude's, unscreened. All electrons are taken to have one mean free path λ, which isn't calculated. Correlations that make electrons heavier are left out."], "structure": {"cell": {"a": 11.345, "b": 4.927, "c": 6.842, "beta": 109.05}, "sites": [["Ba", "4i", 0.3517, 0, 0.2064], ["Ag", "4i", 0.3285, 0, 0.667], ["Ga", "2a", 0, 0, 0], ["Ga", "4i", 0.0815, 0, 0.3919]], "relaxed_in": "r²SCAN", "starting_structure": "a calculated one from the Alexandria database"}, "values": {"plasma_frequency_eV": 3.42, "rms_fermi_velocity_1e5_m_per_s": 4.76, "resistivity_times_mean_free_path_1e-16_ohm_m2": 21.4, "lowest_plasma_frequency_eV": 3.11, "highest_plasma_frequency_eV": 3.84, "resistivity_times_mean_free_path_along_best_axis_1e-16_ohm_m2": 17.6, "resistivity_times_mean_free_path_along_worst_axis_1e-16_ohm_m2": 25.0}, "ground_state": {"method": "r²SCAN", "program": "dft", "energy_above_hull_meV_per_atom": 123, "magnetic_order": "none"}, "notes_on_the_results": {"notes": ["The plasma frequency is 3.84 eV at 26° from the normal to the ab plane, 3.28 along b and 3.11 along [10−1], with a root mean square of 3.42. On their own k-mesh, these sums have 0.51 states per eV and atom at the Fermi level.", "The resistivity times λ is 17.6 × 10⁻¹⁶ Ω m² at 25° from the normal to the ab plane, 23.2 along b and 25.0 along [10−1], with a harmonic mean of 21.4."]}, "run_times": {"this_property": ["r²SCAN single point with band energies, 13 runs (7 atoms, 240 k-points): from 7 s (bands at 134 k-points) to 43 s (bands at 896 k-points) on 16 vCPUs, summing to 5.6 min.", "BoltzTraP2, band interpolation and Boltzmann transport, 4 runs (7 atoms): from 4 s (4 bands, 134 irreducible k-points) to 40 s (5 bands, 2,480 irreducible k-points) on 4 vCPUs (AMD EPYC), summing to 60 s.", "BoltzTraP2, band interpolation and Boltzmann transport (7 atoms, 5 bands, 6,697 irreducible k-points): 1.7 min on 32 vCPUs (Intel Xeon).", "Together these used 2.5 vCPU-hours."]}}